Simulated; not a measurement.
{"formula": "Lu2ZnO4", "space_group": "C2/m", "property": "quasiparticle band gap", "method": {"name": "G₀W₀ from r²SCAN with the DFT code's correction for the incomplete basis and the self-energy's off-diagonal terms, without phonons or spin–orbit coupling, but for the values that name the coupling", "program": "The DFT code, with the basis correction and the off-diagonal terms from", "known_error": "In our tests on 3 compounds of Lu, G₀W₀ from r²SCAN with the basis correction and the self-energy's diagonal alone was 0.5 eV (8%) wider than the one measured band gap, of 5.79 eV. It lay from 0 to 0.12 eV below the 2 measured optical gaps, which excitons can lower, and differed from them by 4% in the median. Spin–orbit coupling was included in 2 of those tests. This record also has the off-diagonal terms, which usually narrow the gaps of Lu's oxides. With them and with spin–orbit coupling, in one compound of Lu, G₀W₀ from r²SCAN was 0.1 eV (1%) wider than the one measured band gap, of 5.79 eV."}, "notes": ["For the gap with spin–orbit coupling, each band edge is moved as the coupling moves it in r²SCAN.", "r²SCAN puts lutetium's filled 4f level too high, so the change that the coupling makes there may be far too large.", "Excitons absorb light below this gap: by some tens of meV in a covalent semiconductor, by up to several tenths of an eV in an oxide, and by 1 to 4 eV where molecular ions or separate groups, such as NO₂⁻ or VO₄³⁻, hold them.", "Coordinates of k are in the reciprocal axes of the conventional cell."], "caution": "Some of these results are doubtful; see the notes after them.", "values": {"band_gap_eV": 5.03, "gap_type": "direct, or nearly so", "valence_top_at": "Γ", "conduction_bottom_at": "Γ", "least_direct_gap_eV": 5.03, "numerical_error_eV": 0.25, "quasiparticle_weight_at_valence_top": 0.78, "quasiparticle_weight_at_conduction_bottom": 0.84, "gap_between_the_same_states_in_r²SCAN_eV": 3.23, "gap_between_the_same_states_with_bare_exchange_eV": 12.9, "band_gap_with_spin_orbit_eV": 4.98, "least_direct_gap_with_spin_orbit_eV": 4.98}, "structure": {"cell": {"a": 13.191, "b": 3.449, "c": 9.628, "beta": 121.97}, "sites": [["Lu", "4i", 0.1124, 0, 0.4523], ["Lu", "4i", 0.3426, 0, 0.1866], ["Zn", "4i", 0.3508, 0, 0.7909], ["O", "4i", 0.0823, 0, 0.654], ["O", "4i", 0.2536, 0, 0.3692], ["O", "4i", 0.3001, 0, 0.9357], ["O", "4i", 0.4573, 0, 0.721]], "relaxed_in": "r²SCAN", "starting_structure": "a guess, made by putting other elements into a structure that a learned potential had relaxed, and scaling its cell"}, "ground_state": {"method": "r²SCAN", "program": "dft", "energy_above_hull_meV_per_atom": 79, "band_gap_eV": 3.23, "magnetic_order": "none"}, "notes_on_the_results": {"notes": ["Other k-points, in another valley or along a flat band, lie so near an edge in energy that whether the gap is direct is too close to tell. Taken at face value, the valence band is 0.09 eV lower at the zone-boundary point k = (0, 0, 0.5) than at Γ.", "On 36 k-points, with the screening and the empty bands cut off at 100 eV, G₀W₀'s gap is an unconverged 4.64 eV between the two states that form the edges with the basis correction, but before the bands mix. Extrapolating the mesh, from 16 and 36 points, changes that by −0.01 eV. The DFT code's own correction for the incomplete basis, taken from two further runs on that finer mesh, one without it and one with it and with the program's own choice of bands and screening cutoff, changes it by +0.56 eV. The self-energy's off-diagonal terms, which let the bands mix, are from one more run on that mesh, and change the gap by −0.16 eV. The numerical error is about ±0.25 eV, mostly from the basis. The basis's share of that error isn't measured for this crystal, but is taken as 40% of the correction, and at least 0.25 eV. That of the mixing isn't estimated, and is left out.", "Where r²SCAN mixes Lu's filled 4f and Zn's filled 3d levels into the valence top, the off-diagonal terms can undo part of that and raise the top, though no second code has checked by how much.", "The weights Z, the gaps between the same states and any remark on the bands' order are for the states before they mix.", "The compact d and f levels of Lu and Zn converge very slowly with the basis in GW, so where they form a band edge, the gap rests on the DFT code's correction for that basis, and may be off by a few tenths of an eV. Its accuracy isn't established for Lu and Zn, where the error may be larger.", "The quasiparticle equation is linearised, but for the off-diagonal terms' effect, which is the difference between its roots with and without them. The weights Z are from the runs without the basis correction.", "The DFT code gives the quasiparticle levels and their correction for the basis, and our own scripts extrapolate them in k-points and interpolate them onto a denser mesh of k-points.", "The remaining notes are on the crystal's structure and ground state.", "The crystal's relaxation moved far from the starting structure."]}, "run_times": {"this_property": ["G₀W₀@r²SCAN quasiparticle energies with their ground state (14 atoms, 16 k-points, 508 bands, 100 eV screening cutoff): 42 s on 4 vCPUs (AMD EPYC).", "G₀W₀@r²SCAN quasiparticle energies with their ground state (14 atoms, 36 k-points, 508 bands, 100 eV screening cutoff): 45 s on 16 vCPUs (AMD EPYC).", "r²SCAN single point with band energies (14 atoms, 54 k-points, bands at 10 k-points): 10 s on 4 vCPUs (AMD EPYC).", "G₀W₀@r²SCAN quasiparticle energies without the basis correction, with their ground state (14 atoms, 36 k-points, 508 bands, 100 eV screening cutoff): 2.3 min on 4 vCPUs (Intel Xeon).", "G₀W₀@r²SCAN quasiparticle energies with the basis correction, with their ground state (14 atoms, 36 k-points, 389 bands, 101 eV screening cutoff): 2.7 min on 4 vCPUs (Intel Xeon).", "G₀W₀@r²SCAN quasiparticle energies with the basis correction and off-diagonal terms, with their ground state (14 atoms, 36 k-points, 389 bands, 101 eV screening cutoff): 5.2 min on 4 vCPUs (Intel Xeon).", "r²SCAN+SOC single point with band energies (14 atoms, 54 k-points, with a search for the band edges over many further k-points): 17 s on 16 vCPUs (AMD EPYC).", "Together these used 61 vCPU-minutes."]}}